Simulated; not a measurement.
{"formula": "PuMnGe", "space_group": "P6_3/mmc", "property": "optical response and colour of a metal", "method": {"name": "r²SCAN", "program": "dft", "known_error": "In our tests on 21 metals, its reflectance near 633 nm missed the measured one by 4 percentage points in the median, but by 19 to 28 in copper, TiN and AuAl₂, and in an earlier test by 38 in VN."}, "notes": ["The spectrum is that of independent particles, without local fields or spin–orbit coupling. The free electrons' damping isn't calculated, but taken as 0.1 eV. The transitions between bands are smeared by 0.1 eV, and their lifetimes, which would smooth peaks and dips, are left out.", "A reflectance is a flat surface's at normal incidence, and the colour is that of its mirror reflection in daylight. They and ε are means over polarisations. The film is free-standing and has that mean ε, and the sunlight is AM1.5G. The sphere is far smaller than the wavelength, and a value for a range is a mean over photon energy.", "These are the figures of the magnetic order that is given, and can change much with that order. The plasma energy and colour can be far off if the moments are false. Correlation, which makes the electrons of a narrow f band heavier, is left out, so the real plasma energies are probably lower. r²SCAN misplaces the f levels of Pu, so the transitions from or to them are unreliable.", "The lowest plasmon is taken as the first energy at which ε₁ rises through zero with an ε₂ under 2, or under 5 if that zero is sharp. The strongest peak of energy loss can lie far higher. Over 8 eV ε₁ often grazes zero, so the plasmon can be many eV wide, and another zero could have counted. Its energy hasn't been tested against measurement.", "The remaining notes are on the crystal's structure and ground state.", "A partly filled 5f shell has several states in r²SCAN, and a calculation can end in one that is up to 0.1 eV per atom above the lowest, with another gap and another ranking of the magnetic orders. In our tests, r²SCAN's volumes for metals with moments on plutonium ran from 6% too small to 10% too large.", "The ground state's moments on plutonium are the spins alone, without the orbital moments that spin–orbit coupling brings. The real moments on plutonium, and their order, may be quite different, and in many such metals they vanish.", "DFT can miss strong correlation in the 5f bands of plutonium, so the real states at the Fermi level may be quite different.", "r²SCAN can give a metal moments that are too large, or that the real one lacks, and can choose the wrong order.", "r²SCAN's large moments on Mn made several metals' volumes over 5% too large in our tests."], "caution": "The crystal's structure or ground state is in some doubt; see the notes after the results.", "values": {"unscreened_plasma_energy_of_free_electrons_eV": 2.75, "least_unscreened_plasma_energy_over_polarisations_eV": 1.73, "polarisation_of_plasmon_and_onset": "along c", "lowest_plasmon_eV": 14.92, "interband_onset_eV": null, "reflectance_percent": {"450 nm": 49, "550 nm": 49, "633 nm": 51, "650 nm": 51}, "permittivity_at_633_nm": {"ε1": 8.2, "ε2": 19}, "interband_ε2": {"0.5 eV": 12, "0.75 eV": 18, "1 eV": 33, "1.25 eV": 33, "1.5 eV": 22, "2 eV": 19, "3 eV": 16, "5 eV": 10}, "colour_CIELAB": {"L*": 76, "a*": 0, "b*": 0, "C*": 0}, "sunlight_absorbed_by_an_opaque_piece_percent": 48, "daylight_through_a_10_nm_film_percent": 23, "width_of_hyperbolic_range_eV": 0.02, "absorption_of_a_small_sphere_in_water_um2_per_um3": {"400 to 700 nm": 13, "700 to 1350 nm": 3.9}, "mean_interband_ε2_from_800_to_2500_nm": 25}, "structure": {"cell": {"a": 4.534, "c": 6.575}, "sites": [["Pu", "2a", 0, 0, 0], ["Mn", "2c", "1/3", "2/3", 0.25], ["Ge", "2d", "1/3", "2/3", 0.75]], "relaxed_in": "r²SCAN", "starting_structure": "a calculated one from the Alexandria database"}, "ground_state": {"method": "r²SCAN", "program": "dft", "energy_above_hull_meV_per_atom": 0, "magnetic_order": "ferrimagnetic", "kind_of_order_is_decided_in_this_method": false}, "notes_on_the_results": {"notes": ["The free electrons' plasma energy is 2.75 eV (1.7 across c and 4.1 along c). The plasmon is given for light polarised along c, where the crystal conducts best. That polarisation's ε₁ first rises through zero at 0.57 eV, but with an ε₂ of 23 that is too damped to count as a plasmon. The lowest zero that is sharp, or has little loss, is the plasmon at 14.92 eV.", "Up to 8 eV, the mean ε₂ of the transitions between bands has a local peak of 35 at 1.1 eV. For light polarised along c, the ε₂ of the transitions between bands is already over 1 at 0.3 eV, the lowest energy that is looked at, so no onset is given. A clear window, in which it stays under 1 just above the plasmon, is looked for only where the plasmon lies under 5 eV.", "At 633 nm, by axis, ε is 14 + 21i across c and −3.5 + 15i along c. Depending on the polarisation, it reflects 50% across c and 54% along c, a contrast of 5 points by the unrounded values.", "The absorption of a small sphere of it in water has no strong, clear peak between 0.5 and 5 eV, but rises to 45 μm² per μm³ by 5 eV. The sphere's plasmon needs ε₁ near −3.5 and a small ε₂.", "From 1.17 eV to 2.12 eV, ε₁ is negative for one polarisation and positive for another, and that is the widest of several such stretches. But to count as hyperbolic it has to be larger in size than ε₂ in both, and no such range is 0.05 eV wide. Within that stretch it comes nearest at 1.52 eV, where ε is 11 + 19i across c and −11 + 27i along c.", "The remaining notes are on the crystal's structure and ground state.", "Spin–orbit coupling takes the ground state's density of states at the Fermi level from 1.37 to 0.57 per eV per atom. So large a change may come from a sharp peak, and is then unreliable.", "Its orders lie further apart than couplings of spins could put them, mostly by their fillings of the 5f orbitals, so the order is in doubt."]}, "run_times": {"this_property": ["r²SCAN single point with independent-particle optics (6 atoms, 968 k-points, 69 empty bands, k·p interpolation between the k-points, spin-polarised): 26 min on 4 vCPUs (Intel Xeon)."]}}